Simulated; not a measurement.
{"formula": "BaBiMgF7", "space_group": "P2_1/c", "property": "orbital make-up of the electronic states", "method": {"name": "r²SCAN, with Löwdin's projections of the states", "program": "our DFT code", "known_error": "In our tests on 61 crystals, our DFT code and VASP agreed within 0.05 eV on a centre and 1 point on a share nine times in ten, but another choice of orbitals often changes a share by 10 to 60% of itself, and typically moves a centre by 0.1 eV, or by 0.3 for an early metal's d and 0.7 for a metal's p."}, "notes": ["Our DFT code projects the states on free atoms' orbitals, made orthogonal by Löwdin's method, and our own script averages over energy, so counts and shares are approximate.", "A shell's centre is the mean energy of the middle 80% of its filled states, over all its element's atoms, and its marks are the means around their 10% and 90% points. Its count includes its share of the bonds, so a formally empty shell has one too.", "What a shell has below the lowest energy that is counted, as in the 2s bands of N, O and F, is left out, so its count can be short.", "Energies are from the valence-band top, and states are counted down to −12 eV, or −17 for Ba 5p and Bi 6s. A shell may have gaps between its marks, so its centre is a mean and needn't be a level. Weight in a distant band can pull a mark far out, and the centre too.", "The shares of the highest filled and the lowest empty state are means over any states that are degenerate with them. Those within 0.3 eV can differ, since a flatter band nearby can outweigh that state.", "The rest of the states lies in shells that aren't named, such as most elements' outer s, or in no orbital, as between the atoms. Most metals' empty p shells aren't projected on, so their neighbours' counts and shares take in part of that weight.", "The empty d shell of Ba is projected on for the shares, and not for the counts.", "The d shell of Ba is wide enough to take in part of the neighbours' states, so its weight in the filled states can be too high.", "These states are calculated without spin–orbit coupling, which would split Ba 5p and Bi 6p.", "The remaining notes are on the crystal's structure and ground state.", "Without spin–orbit coupling, the gap in r²SCAN of a compound of Pb, Bi or Po can be far wider than the real one, as it is in PbTe and Bi₂Te₃.", "With spin–orbit coupling a gap in r²SCAN is usually too narrow, so it needn't be nearer the real one than the gap without."], "caution": "The crystal's structure or ground state is in some doubt; see the notes after the results.", "values": {"filled_shells": {"Ba 5p": {"electrons_per_atom": 6.0, "centre_eV": -9.27, "lower_mark_eV": -9.4, "upper_mark_eV": -8.3}, "Bi 6s": {"electrons_per_atom": 1.9, "centre_eV": -6.85, "lower_mark_eV": -8.8, "upper_mark_eV": -0.1}, "Bi 6p": {"electrons_per_atom": 1.0, "centre_eV": -3.8, "lower_mark_eV": -4.3, "upper_mark_eV": -2.5}, "F 2p": {"electrons_per_atom": 5.7, "centre_eV": -2.3, "lower_mark_eV": -3.9, "upper_mark_eV": -1.2}}, "shares_within_0.3_eV_of_the_valence_band_top_percent": {"F 2p": 74, "Bi 6s": 23, "Bi 6p": 1, "Ba 5d": 1, "the rest": 2}, "shares_within_0.3_eV_of_the_conduction_band_bottom_percent": {"Bi 6p": 69, "F 2p": 15, "Ba 5d": 4, "Bi 6s": 1, "the rest": 12}, "shares_of_the_highest_filled_state_percent": {"F 2p": 74, "Bi 6s": 23, "Bi 6p": 1, "Ba 5d": 1, "the rest": 1}, "shares_of_the_lowest_empty_state_percent": {"Bi 6p": 67, "F 2p": 14, "Ba 5d": 5, "the rest": 13}}, "structure": {"cell": {"a": 5.594, "b": 10.857, "c": 9.66, "beta": 93.52}, "sites": [["Ba", "4e", 0.2468, 0.1551, 0.0259], ["Bi", "4e", 0.2743, 0.5784, 0.1385], ["Mg", "4e", 0.207, 0.6481, 0.7938], ["F", "4e", -0.0036, 0.2099, 0.273], ["F", "4e", 0.091, 0.5504, 0.639], ["F", "4e", 0.0769, 0.1128, 0.591], ["F", "4e", 0.3177, 0.7292, 0.9709], ["F", "4e", 0.3536, 0.0018, 0.3848], ["F", "4e", 0.3961, 0.5197, 0.3502], ["F", "4e", 0.4781, 0.7507, 0.7255]], "relaxed_in": "r²SCAN", "starting_structure": "a calculated one from the Materials Project"}, "ground_state": {"method": "r²SCAN", "program": "our DFT code", "energy_above_hull_meV_per_atom": 43, "magnetic_order": "none"}, "notes_on_the_results": {"notes": ["The highest energy at which Ba 5p holds most of the states is −9.16 eV, and the next band begins 0.45 eV above that.", "The remaining notes are on the crystal's structure and ground state.", "The ground state's band edges weren't searched for again with spin–orbit coupling, so its gap with that may be too wide."]}, "run_times": {"this_property": ["Our DFT code, r²SCAN single point with density of states, 2 runs (40 atoms, 45 k-points, 300-point k-mesh for the density of states): 2.7 to 7.9 min each on 16 vCPUs (Intel Xeon).", "Of these, the runs added for the analysis of the shells (methods run: r²SCAN) used 43 vCPU-minutes.", "Of these, the runs added for the analysis of the band edges (methods run: r²SCAN) used 2.1 vCPU-hours.", "A calculation may also rest on runs that weren't added for it."]}}